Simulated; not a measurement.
{"formula": "CuScS2", "space_group": "P3m1", "property": "point defect", "of": {"defect": "Sc vacancy"}, "method": {"name": "HSE06 supercell at one k-point, with the atoms held where r²SCAN left them after a search in PBEsol, and corrected for its size", "program": "VASP 6.6.1, with our DFT code for the band gap and the permittivities, and pydefect 0.10.1 for the correction", "known_error": "This sort of defect wasn't checked systematically, but donors' levels deeper than 0.1 eV were 0.3 eV from measured ones on average, and anion vacancies' 0.5 eV."}, "notes": ["Charges from +1 to −3 were calculated, in a supercell of 48 atoms whose images lie 9.6 Å apart. There, at one mean-value k-point, away from Γ, VASP relaxed 21 defect structures with PBEsol, and then, with r²SCAN, the best at each charge that the defect held. A relaxation stops, often at its first step in the second functional, once it is predicted to gain under 4 meV more in the first or 8 meV in the second, and that gain is counted. One that runs out of steps may have up to 50 meV left. The size correction (after Kumagai and Oba) uses a static permittivity of 12 to 21 by axis.", "At a charge of −1 or above, the vacancy's holes can bond the anions around it in many ways. So further starting structures brought those anions together, or moved one towards the empty site. The most promising new structures, if any, were also relaxed in r²SCAN, and count where it finds them clearly lower. A still lower one isn't ruled out.", "Only the nearest neighbours are listed, so longer bonds may be left out.", "The remaining notes are on the crystal's structure and ground state.", "r²SCAN puts Cu's and Ag's filled d levels too high, so such a compound's gap is typically 0.6 to 1.1 eV too narrow, and can close."], "caution": "Some of these results are doubtful; see the notes after them.", "values": {"host_band_gap_eV": 1.89, "stable_charges": null, "transition_levels": [{"charges": "+1/-3", "above_valence_band_eV": null, "below_conduction_band_eV": null}]}, "structure": {"cell": {"a": 3.735, "c": 5.997}, "sites": [["Cu", "1a", 0, 0, 0], ["Sc", "1b", "1/3", "2/3", 0.3989], ["S", "1a", 0, 0, 0.6232], ["S", "1c", "2/3", "1/3", 0.1401]], "relaxed_in": "r²SCAN", "starting_structure": "a measured one from the Crystallography Open Database"}, "ground_state": {"method": "r²SCAN", "program": "our DFT code", "energy_above_hull_meV_per_atom": 0, "magnetic_order": "none"}, "notes_on_the_results": {"notes": ["VASP then ran HSE06 on three of the defect's structures and on the perfect cell, with the atoms held. Those are the states that were stable in r²SCAN or might become so, and the hybrid hasn't tested any other charge. The valence-band top is the perfect cell's highest level, moved by r²SCAN's step from its k-point to the true top, and the gap of 1.9 eV is HSE06's by our DFT code.", "As the Fermi level rises through the gap, the defect's charge seems to go from +1 to −3. (+1/−3) isn't settled: at a charge of −2, no state was found that holds its hole, but with a calculated band mass of 0.72 free-electron masses that would be bound too tightly for a hydrogen-like model. Whatever that state's energy, the charges −1 and −3 cross 0.22 eV above the valence-band top and 1.67 eV below the conduction-band bottom. The charge of +1 may not be stable at all, since the state at a charge of −2 may lie lower.", "Counting from the valence-band top, the study from r²SCAN's energies, in the same gap, has (+1/−3) unsettled at 0.30 eV.", "At a charge of −3, its 6 nearest S (at first 2.54 to 2.66 Å away) move about 0.05 Å outwards. At a charge of +1, one S atom nearby moves 2.1 Å, into the empty site, and then has 2 S at 2.09 Å.", "These further numbers aren't settled. By HSE06's own states, at +1, −1 and −3, (+1/−3) lies 0.34 eV above the valence-band top.", "The study in r²SCAN has these doubts, which the hybrid hasn't tested. With the Fermi level at the conduction-band bottom, Cu on Sc's site and a distant vacancy of Cu together cost 1.0 eV less, so there this vacancy may turn into such a pair."]}, "run_times": {"this_property": ["Our DFT code, r²SCAN single point (4 atoms, 144 k-points): 5 s on 4 vCPUs (AMD EPYC).", "Our DFT code, HSE06 single point with band energies (4 atoms, 243 k-points, bands at 2 k-points): 26 s on 16 vCPUs (AMD EPYC).", "Our DFT code, r²SCAN single point with band energies (4 atoms, 288 k-points, bands at 4 k-points): 6 s on 4 vCPUs (AMD EPYC).", "Our DFT code, r²SCAN DFPT Γ-point phonons, permittivity and Born charges with their ground state (4 atoms, 243 k-points, further k-points of its own for the field's response): 38 s on 4 vCPUs (AMD EPYC).", "pydefect, finite-size charge corrections, 25 runs: 2 to 3 s each on 4 vCPUs (AMD EPYC), summing to 68 s.", "Its runs, timed or not, include those on the perfect crystal, and the semilocal search for the defect's structures."]}}